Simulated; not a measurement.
{"step": "Hf(NH2)Br* → Hf(NH)Br* + H*", "face": "HfN(100)", "about": "Part of a network of reactions for the thermal atomic layer deposition of HfN on itself. The slab was cut from the crystal at rev-vdW-DF2's lattice (a = 4.529 Å), and is 6.9 Å thick, with its lowest 50% of atoms held and Hf and N outermost. In rev-vdW-DF2 it had the lowest surface energy of 6 endings with the film's own formula, of 6 low-index faces that aren't polar, each in its smallest cell. In rev-vdW-DF2's tests of this slab with Cl, CO and an adatom, a finer k-mesh than the energies' moved an energy of adsorption by up to 0.02 eV (1.1%), a wider cell (where the site was the same) by 0.01 eV (0.6%), and more held layers by 0.07 eV (3.0%), where the percentages are of those energies' mean size. Its low work function can bring the program's warning of density in the vacuum, but 7.5 Å more vacuum moved the energies of NH₃, NH₂ and Br by at most 0.001 eV (0.1% of their binding). Vibrations are taken on a rigid slab, so by the reduced mass the stretch of a bond to one of its N, other than H's, can be a quarter or more too low.", "method": "Plane-wave PAW DFT in our DFT code. rev-vdW-DF2 made the structures and vibrations, from starts that learned potentials proposed, and r²SCAN+rVV10, optB88-vdW and RPBE are single points on those structures. optB88-vdW is close kin to rev-vdW-DF2, so their agreement shows little, and RPBE has no dispersion, so it binds large fragments too weakly. A star marks what is adsorbed. Each fragment is alone in its cell on a clean face, where a film that grows is crowded and rough. Energies are electronic, with no zero-point energy unless they say so. The slab is Hf40N40, with its lowest 40 atoms held, in a cell of 1.03 nm² by 22.5 Å, with a dipole correction. Its k-mesh is 2×2 shifted for structures and 3×3 for energies, which are extrapolated from a Gaussian smearing of 0.2 eV. Each energy had a search for lower electronic states. rev-vdW-DF2's also tested for a magnet, and the other methods have spin only where it found one. Wavenumbers are with the slab held still, so by the reduced mass the stretch of a bond to one of its atoms is too low, by up to about half where that atom is much the lighter. Reactants and products are each at their lowest found, and apart, from runs that aren't among those timed here. Atoms count as bonded within 1.22 times the sum of their covalent radii plus 0.1 Å, and hollows of different stacking aren't told apart.", "search": "The learned potential PET-MAD began 18 scans and 40 guesses with the bonds half made, and refined the lowest, which it also tried at 24 other places. Another learned potential climbed from 32 copies of the lowest tops. DFT tried 1 of the lowest paths, and a lower one may exist. Moves between sites and conformers are taken to be faster than the step. One calculator jumped between all these structures, which is the likely cause of any warning on its trajectory's energy.", "known_errors": ["Against 15 barriers of small molecules on Ru, Rh, Ir and NiAl, derived from measurements (three are those of functionals that match molecular beams, one of them RPBE), the mean absolute error was 0.41 eV (46% of the mean size) in rev-vdW-DF2, 0.50 (55%) in r²SCAN+rVV10, 0.35 (39%) in optB88-vdW and 0.16 (18%) in RPBE. On average rev-vdW-DF2 put the 7 from the gas 0.56 eV (77%) too low, the 5 splittings on the surface 0.29 eV (31%) too low and the 3 recombinations 0.28 eV (22%) too high. In rev-vdW-DF2, 29 differences between them of over 0.2 eV (0.87 on average) were 58% off, and 86% had the right sign. So rev-vdW-DF2 missed our pass mark (0.2 eV and 25%, with differences under 50% off and 85% right in sign). RPBE met it. Trends between faces are barely tested. No measured case had a halogen, a precursor or a large ligand, or was on Mo or a silicide.", "In all 26 whole reactions that were checked against tabulated enthalpies (of metal halides, carbonyls and RuO₄), all four methods put the way from the gaseous precursor to the film too far uphill, by a mean 1.6 to 1.9 eV a molecule (47% to 57% of the mean size). Their spread doesn't show this error, and how it's shared among the steps is unknown.", "A random 162 steps were searched again on PET-MAD alone, about three times as hard and from another seed. In rev-vdW-DF2 its top was over 0.1 eV lower (about 14% of a typical barrier) in 24, and that much higher in 11. Only 10 of the lower ones were converged saddles that lead to the products, and those were at most 0.5 eV lower.", "As a test of the program alone, VASP made r²SCAN+rVV10 single points on the same structures for 1099 steps of smaller fragments without spin. Its barriers differed from our DFT code's by a mean 0.004 eV (0.6% of their mean size), and by at most 0.03."], "outcome": "The top is a saddle that was converged on DFT's forces, with a negative curvature along its mode. DFT relaxations from its two sides gave the structures before and after it. Those could stop at 0.05 eV/Å, so either may be a shelf and no true minimum.", "top_above_the_reactants_eV": {"rev-vdW-DF2": 0.79, "r²SCAN+rVV10": 0.81, "optB88-vdW": 0.82, "RPBE": 0.83, "range": "0.04 eV, 5% of their mean size (0.03 eV without RPBE)"}, "reaction_energy_eV": {"rev-vdW-DF2": -0.3, "r²SCAN+rVV10": -0.54, "optB88-vdW": -0.45, "RPBE": -0.44, "range": "0.24 eV, 55% of their mean size (0.24 eV without RPBE)", "signs": "agree"}, "rates": {"about": "By transition-state theory, at kT/h over the highest in free energy of the top and the two sides, with no tunnelling, diffusion or count of equivalent paths. Where two fragments meet, a constant is per site, and is to be multiplied by both coverages. The adsorbate's atoms vibrate harmonically on a rigid slab, with imaginary modes and those under 50 cm⁻¹ raised to that, which understates the entropy of what is loosely bound.", "°C": [200, 300, 400], "forward": {"rev-vdW-DF2_zero_point_change_to_the_top_eV": -0.16, "rev-vdW-DF2_prefactor_over_the_top_at_300_°C_per_s": "6.0e+12", "log10_rate_constant_per_s": {"rev-vdW-DF2": [6.0, 7.2, 8.1], "r²SCAN+rVV10": [5.7, 7.0, 7.9], "optB88-vdW": [5.7, 6.9, 7.8], "RPBE": [5.6, 6.9, 7.8], "range": [0.4, 0.3, 0.3], "range_without_RPBE": [0.3, 0.3, 0.3]}}, "backward": {"rev-vdW-DF2_zero_point_change_to_the_top_eV": 0.01, "rev-vdW-DF2_prefactor_over_the_top_at_300_°C_per_s": "5.0e+12", "log10_rate_constant_per_s": {"rev-vdW-DF2": [0.9, 3.0, 4.4], "r²SCAN+rVV10": [-1.9, 0.7, 2.5], "optB88-vdW": [-1.0, 1.4, 3.1], "RPBE": [-0.9, 1.5, 3.2], "range": [2.8, 2.3, 1.9], "range_without_RPBE": [2.8, 2.3, 1.9]}}}, "in_rev-vdW-DF2": {"apart": {"Hf(NH2)Br*": "Hf to 4 Hf and 1 N; Br to 1 Hf; N to 1 Hf", "Hf(NH)Br*": "Hf to 4 Hf and 1 N; Br to 1 Hf; N to 1 Hf", "H*": "H to 1 Hf"}, "along_the_path": {"before": {"eV_against_the_top_on_the_structures_mesh": -0.79, "parting_N3–H4_Å": 1.03, "bonded": "Hf to 4 Hf and 1 N; Br to 1 Hf; N to 1 Hf"}, "top": {"eV_against_the_top_on_the_structures_mesh": 0.0, "parting_N3–H4_Å": 1.41, "bonded": "Hf to 4 Hf and 1 N; Br to 1 Hf; N to 1 Hf"}, "after": {"eV_against_the_top_on_the_structures_mesh": -1.65, "parting_N3–H4_Å": 2.9, "bonded": "Hf to 4 Hf and 1 N; Br to 1 Hf; N to 1 Hf; H to 1 Hf"}}, "at_the_top": {"bonds_to_the_slab_Å": {"Hf1–N(s)": [2.09], "Hf1–Hf(s)": [3.13, 3.14, 3.17, 3.18], "Br2–Hf(s)": [2.9], "N3–Hf(s)": [2.29]}, "own_bonds_Å": {"Hf1–Br2": 2.63, "Hf1–N3": 2.0, "Hf1–H4": 1.94, "N3–H5": 1.02}, "bader_charge_e": -0.42, "bader_charges_e": {"Hf1": 1.34, "Br2": -0.71, "N3": -1.32, "H4": -0.1, "H5": 0.37}, "work_function_eV": {"clean": 2.87, "with_it": 3.11}, "d_band_centre_of_the_bonded_atoms_when_clean_eV": 1.44, "largest_move_of_a_slab_atom_Å": 0.16, "wavenumbers_cm-1": "1315i 45 70 78 91 151 192 199 321 529 623 680 842 1569 3439", "structure_Å": "Hf1 0.00 0.00 2.08; Br2 -2.29 1.06 2.83; N3 1.88 -0.65 2.24; H4 1.80 0.74 2.01; H5 2.69 -0.77 2.86; Hf(s) 1.03 2.08 -0.04; Hf(s) 2.08 -1.06 0.00; Hf(s) -2.11 1.04 -0.07; Hf(s) -1.05 -2.09 -0.06; N(s) 0.00 -0.01 -0.02"}}, "run_times": ["a search for a fragment's poses with the learned potential PET-MAD (85 atoms): 452 s on 16 vCPUs (AMD EPYC).", "a search for a step's saddles with the learned potential PET-MAD (85 atoms): 447 s on 16 vCPUs (AMD EPYC).", "rev-vdW-DF2 search for a saddle and its ends in our DFT code, with the learned potential PET-MAD choosing the steps (85 atoms): 683 s on 16 vCPUs (AMD EPYC).", "rev-vdW-DF2 relaxation of a slab in our DFT code (80 atoms): 41 s on 16 vCPUs (AMD EPYC).", "rev-vdW-DF2 single point on a slab in our DFT code, with a search for lower electronic states, 3 runs (80 to 85 atoms): 29 to 2,115 s each on 16 vCPUs (AMD EPYC, Intel Xeon).", "r²SCAN+rVV10 single point on a slab in our DFT code, with a search for lower electronic states, 2 runs (80 to 85 atoms): 180 to 399 s each on 16 vCPUs (AMD EPYC, Intel Xeon).", "optB88-vdW single point on a slab in our DFT code, with a search for lower electronic states, 2 runs (80 to 85 atoms): 110 to 164 s each on 16 vCPUs (AMD EPYC, Intel Xeon).", "RPBE single point on a slab in our DFT code, with a search for lower electronic states, 2 runs (80 to 85 atoms): 51 to 101 s each on 16 vCPUs (AMD EPYC, Intel Xeon).", "searches for saddles and their ends with a learned potential, and not DFT (85 atoms): 14 s on one shared H100.", "rev-vdW-DF2 force constants of an adsorbate by finite differences in our DFT code (85 atoms): 680 s on 16 vCPUs (Intel Xeon)."]}